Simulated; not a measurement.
{"formula": "KNa3Al4Ge4O16", "space_group": "P2_1", "property": "orbital make-up of the electronic states", "method": {"name": "r²SCAN, with Löwdin's projections of the states", "program": "our DFT code", "known_error": "In our tests on 61 crystals, our DFT code and VASP agreed within 0.05 eV on a centre and 1 point on a share nine times in ten, but another choice of orbitals often changes a share by 10 to 60% of itself, and typically moves a centre by 0.1 eV, or by 0.3 for an early metal's d and 0.7 for a metal's p."}, "notes": ["Our DFT code projects the states on free atoms' orbitals, made orthogonal by Löwdin's method, and our own script averages over energy, so counts and shares are approximate.", "A shell's centre is the mean energy of the middle 80% of its filled states, over all its element's atoms, and its marks are the means around their 10% and 90% points. Its count includes its share of the bonds, so a formally empty shell has one too.", "What a shell has below the lowest energy that is counted, as in the 2s bands of N, O and F, is left out, so its count can be short.", "Energies are from the valence-band top, and states are counted down to −12 eV, or −17 for K 3p and Ge 4s. A shell may have gaps between its marks, so its centre is a mean and needn't be a level. Weight in a distant band can pull a mark far out, and the centre too.", "The shares of the highest filled and the lowest empty state are means over any states that are degenerate with them. Those within 0.3 eV can differ, since a flatter band nearby can outweigh that state.", "The remaining notes are on the crystal's structure and ground state.", "The gap in r²SCAN is typically 20 to 30% too narrow, by our tests."], "caution": "Some of these results are doubtful; see the notes after them.", "structure": {"cell": {"a": 9.999, "b": 8.589, "c": 10.191, "beta": 118.79}, "sites": [["K", "2a", 0.0157, -0.0009, 0.0093], ["Na", "2a", 0.0104, 0.5028, 0.4345], ["Na", "2a", 0.4294, 0.0009, 0.4536], ["Na", "2a", 0.4345, 0.5024, 0.0026], ["Al", "2a", 0.0898, 0.8146, 0.3452], ["Al", "2a", 0.2477, 0.8105, 0.9027], ["Al", "2a", 0.318, 0.3208, 0.2384], ["Al", "2a", 0.3517, 0.3121, 0.6639], ["Ge", "2a", 0.0893, 0.1901, 0.344], ["Ge", "2a", 0.2467, 0.1941, 0.901], ["Ge", "2a", 0.3182, 0.6828, 0.2402], ["Ge", "2a", 0.352, 0.693, 0.6654], ["O", "2a", 0.0204, 0.0029, 0.3437], ["O", "2a", 0.0539, 0.819, 0.7712], ["O", "2a", 0.0541, 0.1847, 0.7694], ["O", "2a", 0.1666, 0.2676, 0.5239], ["O", "2a", 0.1674, 0.7351, 0.525], ["O", "2a", 0.2242, 0.1743, 0.2821], ["O", "2a", 0.2244, 0.8303, 0.2817], ["O", "2a", 0.262, 0.3113, 0.0473], ["O", "2a", 0.2579, 0.5019, 0.2691], ["O", "2a", 0.2655, 0.6928, 0.0502], ["O", "2a", 0.3089, 0.0032, 0.957], ["O", "2a", 0.3615, 0.2837, 0.8384], ["O", "2a", 0.3622, 0.7197, 0.8395], ["O", "2a", 0.4026, 0.5031, 0.6494], ["O", "2a", 0.4838, 0.8129, 0.6487], ["O", "2a", 0.485, 0.1954, 0.6446]], "relaxed_in": "r²SCAN", "starting_structure": "a measured one from the Crystallography Open Database"}, "values": {"filled_shells": {"K 3p": {"electrons_per_atom": 6.0, "centre_eV": -11.42, "lower_mark_eV": -11.5, "upper_mark_eV": -11.3}, "Al 3p": {"electrons_per_atom": 0.7, "centre_eV": -2.82, "lower_mark_eV": -5.1, "upper_mark_eV": -1.1}, "Ge 4s": {"electrons_per_atom": 0.5, "centre_eV": -6.79, "lower_mark_eV": -7.2, "upper_mark_eV": -5.7}, "Ge 4p": {"electrons_per_atom": 1.0, "centre_eV": -3.62, "lower_mark_eV": -4.7, "upper_mark_eV": -1.7}, "O 2p": {"electrons_per_atom": 5.2, "centre_eV": -1.8, "lower_mark_eV": -4.9, "upper_mark_eV": -0.3}}, "shares_within_0.3_eV_of_the_valence_band_top_percent": {"O 2p": 98, "the rest": 2}, "shares_within_0.3_eV_of_the_conduction_band_bottom_percent": {"Ge 4s": 11, "O 2p": 7, "Al 3p": 1, "Ge 4p": 1, "the rest": 80}, "shares_of_the_highest_filled_state_percent": {"O 2p": 98, "the rest": 1}, "shares_of_the_lowest_empty_state_percent": {"Ge 4s": 10, "O 2p": 5, "the rest": 84}}, "ground_state": {"method": "r²SCAN", "program": "our DFT code", "energy_above_hull_meV_per_atom": 3, "magnetic_order": "none"}, "notes_on_the_results": {"notes": ["The highest energy at which K 3p holds most of the states is −11.31 eV, and the next band begins 3.85 eV above that.", "The rest of the states lies in shells that aren't named, such as most elements' outer s, or in no orbital, as between the atoms. At the conduction-band bottom it is so large that the named shells are a poor description. Most metals' empty p shells aren't projected on, so their neighbours' counts and shares take in part of that weight."]}, "run_times": {"this_property": ["Our DFT code, r²SCAN single point with density of states (56 atoms, 3×3×3 k-mesh, 7×7×7 k-mesh for the density of states): 7.4 min on 16 vCPUs (AMD EPYC)."]}}